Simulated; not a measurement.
{"formula": "Ba6IrCu2", "space_group": "Pnnm", "property": "relaxed structure and formation energy", "method": {"name": "r²SCAN", "program": "our DFT code", "known_error": "On alloys and other crystals with few anions or none in our tests, it missed measured formation enthalpies by 0.05 eV per atom and volumes by 1.5% on average. Its competing phases and elements may have used any of our builds. Put on one zero, their energies agreed within 0.13 meV per atom in nine of ten, but about one magnetic run in fifty ended in another state."}, "notes": ["A learned potential took the relaxation's first steps, and DFT finished it. No distortion of lower symmetry was looked for, except any that an order of spins or orbitals brings, so the crystal may be unstable against one.", "The values with spin–orbit coupling rest on a further run, with no atom moved. All the others leave it out. In our tests on six compounds, our DFT code and VASP differed by 0.01 eV per atom on average in the coupling's effect on the formation energy.", "The hull is built from a list of measured and predicted phases of these elements, in the same method. Most of those were relaxed by a learned potential and then loosely by DFT, which in a few left the potential's cell as it was.", "In our tests the cohesive energies of 22 transition metals missed by 0.4 eV per atom on average, and a compound carries its elements' errors in proportion.", "The states at the Fermi level are averaged over about 0.1 eV.", "A label such as Ba1 counts that element's sites, in the structure's order.", "The formation energy is relative to bcc Ba, fcc Ir and fcc Cu.", "Our list of phases has no other structure of this formula, so none was compared."], "structure": {"cell": {"a": 7.61, "b": 8.008, "c": 13.528}, "sites": [["Ba", "4g", 0.2199, 0.3168, 0], ["Ba", "8h", 0.2301, 0.841, 0.1591], ["Ir", "2a", 0, 0, 0], ["Cu", "4f", 0, 0.5, 0.1782]], "relaxed_in": "r²SCAN", "before_relaxation": {"source": "a calculated one from the Alexandria database", "space_group": "Pnnm", "cell": {"a": 7.586, "b": 8.056, "c": 13.664}, "sites": [["Ba", "4g", 0.2243, 0.3188, 0], ["Ba", "8h", 0.2331, 0.8397, 0.1595], ["Ir", "2a", 0, 0, 0], ["Cu", "4f", 0, 0.5, 0.1774]]}}, "values": {"formation_energy_eV_per_atom": -0.074, "energy_above_hull_meV_per_atom": 68, "cohesive_energy_eV_per_atom": 3.09, "band_gap_eV": 0.0, "states_at_fermi_level_per_eV_per_atom": 0.54, "unenhanced_sommerfeld_coefficient_mJ_per_K2_per_mol_of_atoms": 1.28, "density_g_per_cm3": 4.61, "volume_Å3_per_atom": 45.8, "magnetic_order": "none", "formation_energy_with_spin_orbit_eV_per_atom": -0.059, "band_gap_with_spin_orbit_eV": 0.0, "states_at_fermi_level_with_spin_orbit_per_eV_per_atom": 0.54, "dimensions_of_bonding": 3, "is_polar": false, "nearest_neighbours_Å": {"Ba–Ir": 3.04, "Ba–Cu": 3.25}, "neighbours": {"Ba1": "1 Ir at 3.04 Å and 2 Cu at 3.28 Å", "Ba2": "1 Ir at 3.05 Å and 2 Cu at 3.25 and 3.27 Å", "Ir": "6 Ba (2 at 3.04 and 4 at 3.05 Å) [octahedron]", "Cu": "6 Ba (2 at 3.25, 2 at 3.27 and 2 at 3.28 Å) [octahedron, angles 81 to 95°]"}, "lowest_mixture_of_other_formulas": [{"formula": "Ba6Ir", "space_group": "Pnma", "share_of_atoms": 0.718, "formation_energy_eV_per_atom": -0.181, "structure_is_from": "Alexandria"}, {"formula": "BaCu13", "space_group": "Fm-3c", "share_of_atoms": 0.239, "formation_energy_eV_per_atom": -0.011, "structure_is_from": "the Materials Project"}, {"formula": "Ba4Ir", "space_group": "Cmmm", "share_of_atoms": 0.043, "formation_energy_eV_per_atom": -0.211, "structure_is_from": "OQMD"}], "energy_above_that_mixture_meV_per_atom": 68}, "notes_on_the_results": {"notes": ["No lower state came from starting with parallel spins."]}, "run_times": {"relaxation_and_ground_state": ["The learned potential PET-MAD, first guess at the structure, which DFT may not use (18 atoms): 12 s on 4 vCPUs (AMD EPYC).", "Our DFT code, r²SCAN single point, 2 runs (18 atoms): 31 s (48 k-points, light settings) and 90 s (18 k-points, spin-polarised) on 4 vCPUs (Intel Xeon).", "Our DFT code, r²SCAN single point, 2 runs (18 atoms, 48 k-points, spin-polarised, light settings): 30 to 40 s each on 16 vCPUs (Intel Xeon).", "Our DFT code, r²SCAN relaxation, 2 runs (18 atoms): 29 s (120 k-points, 2 steps) and 38 s (75 k-points, 5 steps) on 16 vCPUs (Intel Xeon).", "Our DFT code, r²SCAN single point with band energies (18 atoms, 75 k-points, bands at 80 k-points): 23 s on 16 vCPUs (AMD EPYC).", "Our DFT code, r²SCAN single point with density of states (18 atoms, 24 k-points, 192-point k-mesh for the density of states): 13 s on 16 vCPUs (AMD EPYC).", "Our DFT code, r²SCAN+SOC single point with density of states (18 atoms, 24 k-points, 192-point k-mesh for the density of states): 1.8 min on 16 vCPUs (Intel Xeon).", "Together these used 83 vCPU-minutes."]}}